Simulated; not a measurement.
{"formula": "BAsO3", "space_group": "P-1", "property": "orbital make-up of the electronic states", "method": {"name": "r²SCAN+rVV10, with Löwdin's projections of the states", "program": "our DFT code", "known_error": "In our tests on 61 crystals, our DFT code and VASP agreed within 0.05 eV on a centre and 1 point on a share nine times in ten, but another choice of orbitals often changes a share by 10 to 60% of itself, and typically moves a centre by 0.1 eV, or by 0.3 for an early metal's d and 0.7 for a metal's p."}, "notes": ["Our DFT code projects the states on free atoms' orbitals, made orthogonal by Löwdin's method, and our own script averages over energy, so counts and shares are approximate.", "A shell's centre is the mean energy of the middle 80% of its filled states, over all its element's atoms, and its marks are the means around their 10% and 90% points. Its count includes its share of the bonds, so a formally empty shell has one too.", "What a shell has below the lowest energy that is counted, as in the 2s bands of N, O and F, is left out, so its count can be short.", "Energies are from the valence-band top, and states are counted down to −12 eV, or −17 for As 4s. A shell may have gaps between its marks, so its centre is a mean and needn't be a level. Weight in a distant band can pull a mark far out, and the centre too.", "The shares of the highest filled and the lowest empty state are means over any states that are degenerate with them. Those within 0.3 eV can differ, since a flatter band nearby can outweigh that state.", "The rest of the states lies in shells that aren't named, such as most elements' outer s, or in no orbital, as between the atoms.", "The remaining notes are on the crystal's structure and ground state.", "The gap in r²SCAN+rVV10 is typically 20 to 30% too narrow, by our tests."], "structure": {"cell": {"a": 4.592, "b": 4.781, "c": 5.868, "alpha": 82.52, "beta": 75.18, "gamma": 87.81}, "sites": [["B", "2i", 0.2062, 0.0171, 0.2176], ["As", "2i", 0.2925, 0.3212, 0.7677], ["O", "2i", 0.0134, 0.7991, 0.3297], ["O", "2i", 0.1164, 0.2457, 0.0822], ["O", "2i", 0.497, 0.0069, 0.2392]], "relaxed_in": "r²SCAN+rVV10", "starting_structure": "a calculated one from the Alexandria database"}, "values": {"filled_shells": {"B 2p": {"electrons_per_atom": 1.0, "centre_eV": -5.32, "lower_mark_eV": -8.4, "upper_mark_eV": -2.6}, "As 4s": {"electrons_per_atom": 1.4, "centre_eV": -7.21, "lower_mark_eV": -10.9, "upper_mark_eV": -0.6}, "As 4p": {"electrons_per_atom": 1.7, "centre_eV": -4.12, "lower_mark_eV": -7.3, "upper_mark_eV": -0.6}, "O 2p": {"electrons_per_atom": 4.9, "centre_eV": -3.67, "lower_mark_eV": -8.1, "upper_mark_eV": -1.2}}, "shares_within_0.3_eV_of_the_valence_band_top_percent": {"O 2p": 60, "As 4s": 19, "As 4p": 18, "B 2p": 1, "the rest": 2}, "shares_within_0.3_eV_of_the_conduction_band_bottom_percent": {"As 4p": 60, "O 2p": 14, "B 2p": 8, "As 4s": 2, "the rest": 15}, "shares_of_the_highest_filled_state_percent": {"O 2p": 56, "As 4s": 21, "As 4p": 19, "B 2p": 1, "the rest": 3}, "shares_of_the_lowest_empty_state_percent": {"As 4p": 65, "O 2p": 10, "B 2p": 4, "As 4s": 1, "the rest": 20}}, "ground_state": {"method": "r²SCAN+rVV10", "program": "our DFT code", "energy_above_hull_meV_per_atom": 59, "magnetic_order": "none"}, "notes_on_the_results": {"notes": ["The remaining notes are on the crystal's structure and ground state.", "Another structure of this formula, one from OQMD in space group P2_1/c, whose strongest bonds, judged by their lengths, form layers, lies 15 meV per atom below the crystal."]}, "run_times": {"this_property": ["Our DFT code, r²SCAN+rVV10 single point with density of states (10 atoms, 180 k-points, 1,560-point k-mesh for the density of states): 25 s on 16 vCPUs (AMD EPYC)."]}}